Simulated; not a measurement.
{"formula": "Os4Al13", "space_group": "C2/m", "property": "surface energy and work function", "of": {"face": "(0 1 0)", "termination": "Os4Al13, with Os4Al13 at 2.11 Å beneath it as cut"}, "method": {"name": "r²SCAN on a slab", "program": "dft", "known_error": "In our r²SCAN tests, work functions were 0.2 eV too low on average and up to 0.7 (37 faces of 16 crystals), and five elements' mean surface energies within 21% of measurement; compounds' are untested."}, "notes": ["The surface stress is rough: in our test on one face of a metal, it went from 0.8 to 1.9 N/m with the mesh and the thickness.", "The cut breaks 22.7 Al–Al (2.61 to 2.95 Å) and 19.5 Os–Al (2.53 to 2.84 Å) bonds per nm², for the two new faces together.", "The slab is bare and stoichiometric. A learned potential (PET-OMat) chose its cut and starting positions, from which r²SCAN relaxed it. A reconstruction may have been missed, and no other thickness was tried.", "The values leave out spin–orbit coupling."], "structure": {"cell": {"a": 17.587, "b": 4.21, "c": 7.801, "beta": 115.99}, "sites": [["Os", "4i", 0.2054, 0, 0.7079], ["Os", "4i", 0.4906, 0, 0.1947], ["Al", "2a", 0, 0, 0], ["Al", "4i", 0.0869, 0, 0.7957], ["Al", "4i", 0.0885, 0, 0.3655], ["Al", "4i", 0.241, 0, 0.3831], ["Al", "4i", 0.2948, 0, 0.0829], ["Al", "4i", 0.3701, 0, 0.8414], ["Al", "4i", 0.4145, 0, 0.4321]], "relaxed_in": "r²SCAN", "starting_structure": "a calculated one from the Materials Project", "slab": {"atoms": 85, "thickness_A": 10.5, "surface_cell": {"a": 7.8, "b": 15.81, "gamma": 89.7}}}, "values": {"surface_energy_J_per_m2": 1.75, "work_function_eV": 4.6, "tensile_surface_stress_averaged_over_directions_N_per_m": 2.5, "outer_atoms_move_out_from_slab_middle_A": {"Al": {"least": -0.05, "greatest": 0.17}, "Os": -0.09}}, "ground_state": {"method": "r²SCAN", "program": "dft", "energy_above_hull_meV_per_atom": 0, "magnetic_order": "none"}, "run_times": {"this_property": ["The learned potential PET-OMat, first guess at the structure, which DFT may not use (17 atoms): 8 s on 4 vCPUs (AMD EPYC).", "The learned potential PET-OMat, screening and relaxations of candidate slabs, 5 runs: from 39 s (at most 112 atoms, 1 face) to 4.2 min (at most 112 atoms, 14 faces) on 16 vCPUs, summing to 9.1 min.", "r²SCAN relaxation in a fixed cell, 4 runs (cell with vacuum): from 37 s (34 atoms, 36 k-points, 6 steps) to 1.7 min (85 atoms, 16 k-points, 7 steps) on 16 vCPUs (AMD EPYC), summing to 5.1 min.", "r²SCAN single point, 8 runs: from 30 s (17 atoms, 780 k-points) to 99 s (68 atoms, 42 k-points, cell with vacuum) on 16 vCPUs (AMD EPYC), summing to 7.6 min.", "Together these used 5.8 vCPU-hours.", "These runs were for 4 cuts of its faces together."]}}